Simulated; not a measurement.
{"formula": "HfTi4Os", "space_group": "C2/m", "property": "Bader charges", "method": {"name": "r²SCAN, with Bader's analysis of the density", "program": "our DFT code", "known_error": "In our tests on over 100 crystals, our DFT code's and VASP's mean charges of an element differed by 0.01 e in the median, and by about 0.3 e at most, in perchlorates, where our DFT code's match a calculation with all the electrons."}, "notes": ["Sites are numbered by element in the order of the structure's list, and are given only where an element's atoms differ by 0.05 e or more.", "A Bader charge is not an oxidation state: in a salt it's usually smaller, and in an alloy it also counts how the atoms share the space.", "Our own script averages the atoms' charges, and gives any maximum of the density on a bond between two like atoms of a non-metal or metalloid to those atoms.", "Electrons between the atoms, as in an electride, count as an atom's unless the density has a maximum there.", "The values leave out spin–orbit coupling."], "values": {"mean_charges_e": {"Hf": 0.61, "Ti": 0.62, "Os": -3.09}, "charges_of_unlike_sites_e": {"Ti1": 0.31, "Ti2": 0.93}, "mean_basin_volumes_Å3": {"Hf": 18.1, "Ti": 13.7, "Os": 29.7}}, "structure": {"cell": {"a": 9.799, "b": 4.505, "c": 5.56, "beta": 123.23}, "sites": [["Hf", "2a", 0, 0, 0], ["Ti", "4i", 0.2952, 0, 0.6453], ["Ti", "4i", 0.3474, 0, 0.1893], ["Os", "2c", 0, 0, 0.5]], "relaxed_in": "r²SCAN", "starting_structure": "a calculated one from the Alexandria database"}, "ground_state": {"method": "r²SCAN", "program": "our DFT code", "energy_above_hull_meV_per_atom": 11, "magnetic_order": "none"}, "run_times": {"this_property": ["Our DFT code, r²SCAN single point with Bader charges (6 atoms, 864 k-points): 89 s on 4 vCPUs (Intel Xeon)."]}}